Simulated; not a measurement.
{"formula": "FeSi2", "space_group": "C2/m", "property": "orbital make-up of the electronic states", "method": {"name": "r²SCAN, with Löwdin's projections of the states", "program": "our DFT code", "known_error": "In our tests on 61 crystals, our DFT code and VASP agreed within 0.05 eV on a centre and 1 point on a share nine times in ten, but another choice of orbitals often changes a share by 10 to 60% of itself, and typically moves a centre by 0.1 eV, or by 0.3 for an early metal's d and 0.7 for a metal's p."}, "notes": ["Our DFT code projects the states on free atoms' orbitals, made orthogonal by Löwdin's method, and our own script averages over energy, so counts and shares are approximate.", "A shell's centre is the mean energy of the middle 80% of its filled states, over all its element's atoms, and its marks are the means around their 10% and 90% points. Its count includes its share of the bonds, so a formally empty shell has one too.", "Energies are from the Fermi level, and states are counted down to −12 eV, or −17 for Si 3p. A shell may have gaps between its marks, so its centre is a mean and needn't be a level. Weight in a distant band can pull a mark far out, and the centre too.", "Densities of states are of both spins, and are converged to about 5%, except beside narrow peaks and in dips. Those at the Fermi level are averaged over about 0.1 eV, so beside a steep edge they take in its tail.", "The rest of the states lies in shells that aren't named, such as most elements' outer s, or in no orbital, as between the atoms. Most metals' empty p shells aren't projected on, so their neighbours' counts and shares take in part of that weight.", "The remaining notes are on the crystal's structure and ground state.", "r²SCAN puts the magnetic metals Cr, Fe and Co too low in energy beside many of their compounds, so one that has been made can seem unstable, most of all where that element is among its competing phases."], "caution": "The crystal's structure or ground state is in some doubt; see the notes after the results.", "structure": {"cell": {"a": 8.35, "b": 2.814, "c": 7.014, "beta": 118.8}, "sites": [["Fe", "4i", 0.1512, 0, 0.1966], ["Si", "4i", 0.1491, 0, 0.5402], ["Si", "4i", 0.3957, 0, 0.1022]], "relaxed_in": "r²SCAN", "starting_structure": "a calculated one from the Alexandria database"}, "values": {"filled_shells": {"Fe 3d": {"electrons_per_atom": 7.2, "centre_eV": -2.48, "lower_mark_eV": -5.0, "upper_mark_eV": -1.1}, "Si 3p": {"electrons_per_atom": 2.7, "centre_eV": -5.07, "lower_mark_eV": -10.5, "upper_mark_eV": -1.8}}, "states_at_the_fermi_level_per_eV_per_atom": 0.31, "mean_states_per_eV_per_atom_in_ranges_from_the_fermi_level": {"−1.5 to 0 eV": 0.39, "−0.3 to 0 eV": 0.23, "0 to 0.3 eV": 0.33, "0 to 1.5 eV": 0.37}, "shares_at_the_fermi_level_percent": {"Fe 3d": 72, "Si 3p": 20, "the rest": 8}, "states_at_the_fermi_level_per_eV_per_atom_of_its_element": {"Fe 3d": 0.68, "Si 3p": 0.095}}, "ground_state": {"method": "r²SCAN", "program": "our DFT code", "energy_above_hull_meV_per_atom": 136, "magnetic_order": "ferromagnetic", "kind_of_order_is_decided_in_this_method": false}, "notes_on_the_results": {"notes": ["Within 1.5 eV of the Fermi level the density of states, per eV and atom and averaged over about 0.1 eV, is highest (0.91) at the lower end of that range. Within 1.5 eV of the Fermi level it is lowest (0.18) at −0.35 eV.", "The remaining notes are on the crystal's structure and ground state.", "The crystal lies 136 meV per atom above another structure of this formula, a measured one (COD 2106045) in space group Cmce.", "The magnetic order is undecided, since the lowest states are too close to rank with confidence. DFT often gives a metal weak moments that the real one lacks, so this one's may not be real."]}, "run_times": {"this_property": ["Our DFT code, r²SCAN single point with density of states (6 atoms, 14×14×14 k-mesh, 25×25×25 k-mesh for the density of states, spin-polarised): 2.9 min on 16 vCPUs (Intel Xeon)."]}}